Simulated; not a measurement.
{"formula": "CaRuGa4", "space_group": "Pmma", "property": "plasma frequency and Fermi velocity", "method": {"name": "r²SCAN", "program": "The DFT code and BoltzTraP2 26.3.1", "known_error": "In our tests on 28 metals, its plasma frequencies missed the measured ones by 13% in the median and were mostly too high, most of all in the magnets Fe and FeSn, at 1.7 and 2.6 times the measured."}, "notes": ["BoltzTraP2 interpolated the bands from 2826 irreducible k-points. The sums over the Fermi surface are at 300 K, without spin–orbit coupling. The plasma frequency is Drude's, unscreened. All electrons are taken to have one mean free path λ, which isn't calculated. Correlations that make electrons heavier are left out."], "structure": {"cell": {"a": 7.74, "b": 4.051, "c": 7.002}, "sites": [["Ca", "2e", 0.25, 0, 0.3747], ["Ru", "2e", 0.25, 0, 0.805], ["Ga", "2a", 0, 0, 0], ["Ga", "2f", 0.25, 0.5, 0.0509], ["Ga", "4j", 0.0685, 0.5, 0.6849]], "relaxed_in": "r²SCAN", "starting_structure": "a calculated one from the Alexandria database"}, "values": {"plasma_frequency_eV": 3.97, "rms_fermi_velocity_1e5_m_per_s": 4.89, "resistivity_times_mean_free_path_1e-16_ohm_m2": 16.6, "lowest_plasma_frequency_eV": 2.57, "highest_plasma_frequency_eV": 5.08, "resistivity_times_mean_free_path_along_best_axis_1e-16_ohm_m2": 10.8, "resistivity_times_mean_free_path_along_worst_axis_1e-16_ohm_m2": 39.7}, "ground_state": {"method": "r²SCAN", "program": "dft", "energy_above_hull_meV_per_atom": 82, "magnetic_order": "none"}, "notes_on_the_results": {"notes": ["The plasma frequency is 5.08 eV along b, 3.87 along a and 2.57 along c, with a root mean square of 3.97. On their own k-mesh, these sums have 0.46 states per eV and atom at the Fermi level.", "The resistivity times λ is 10.8 × 10⁻¹⁶ Ω m² along b, 15.9 along a and 39.7 along c, with a harmonic mean of 16.6."]}, "run_times": {"this_property": ["r²SCAN single point with band energies, 10 runs (12 atoms, 224 k-points): from 9 s (bands at 72 k-points) to 44 s (bands at 1,413 k-points) on 16 vCPUs, summing to 3.9 min.", "BoltzTraP2, band interpolation and Boltzmann transport, 5 runs (12 atoms, 6 bands): from 6 s (72 irreducible k-points) to 77 s (2,826 irreducible k-points) on 4 vCPUs (AMD EPYC), summing to 1.8 min.", "Together these used 69 vCPU-minutes."]}}